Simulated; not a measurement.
{"material": "amorphous SiO₂/largely crystalline HfO₂ with an oxide layer of 75% Ga and 25% Tl", "family": "dipole layers between amorphous silica and largely crystalline hafnia", "design": {"dopant": "Tl", "codopant": "Ga", "share": 75}, "added_cations_1e14_per_cm2": {"Ga": 5.44, "Tl": 1.81}, "method": "Learned potentials made this structure. NEP89 quenched the two films, and PET-MAD relaxed them, and then, with every mass set to 25 u, melted the middle of the stack at 5000 K, held it at 3200 K for 4.5 ps, cooled it to 1400 K in 9 ps and then to 100 K, and relaxed it. r²SCAN at 500 eV (PAW, Γ point, dipole correction) then relaxed it for up to 12 steps, towards 0.12 eV/Å. Atoms tagged 0 stayed where the potentials put them, and those tagged 2 moved as one body. The undoped stacks' and crystalline oxides' values were calculated beforehand in the DFT code, with the same PAW files. A threshold shift is the vacuum step of a blank, which is the same stack with a layer of HfO₂, less this stack's.", "check_against_measurements": "This method missed its check: for six elements, differences between mean shifts were 0.32 V off, where 0.25 was allowed and predicting no change gives 0.44. That supports a large change's direction, and not its size. The other quantities are unchecked. No measured shift was compared for Ga. No measured shift was compared for Tl.", "limits": "There is no silicon channel, gate metal or fixed charge, and the layer was put at the interface by hand. The potentials have no explicit long-range electrostatics. PET-MAD's energies favour large dipoles more than r²SCAN's do, so it probably exaggerates differences between layers. The slab's free faces can set its gap. The melt's height is fixed by an assumed volume for each oxide, which the added thickness mostly repeats.", "note": "This is one small glass. Its step scatters from glass to glass by 0.6 to 1.2 V, depending on the layer, so only the mean of many is a prediction. A state's shares are as the DFT code divides it among the atoms, and another division would give other shares.", "zero_of_the_shifts": "The blank only adds HfO₂ to HfO₂, which should shift nothing, yet its vacuum step lies 0.26 ± 0.05 V from that of the stack with no layer, for an unknown cause. So the zero of these shifts is unsure by about that much, and those from the blank were mostly more negative than the measured ones.", "threshold_shift_of_all_cells_V": {"mean": -0.435, "standard_error": 0.077, "cells": 125, "mean_from_the_stack_with_no_layer": -0.174}, "r2SCAN": {"vacuum_step_hafnia_less_silica_eV": -0.975, "slab_gap_eV": 3.205, "highest_filled_state_shares": {"O": 0.66, "Si": 0.04, "Hf": 0.0, "Tl": 0.29, "Ga": 0.01}, "lowest_empty_state_shares": {"O": 0.4, "Si": 0.0, "Hf": 0.59, "Tl": 0.0, "Ga": 0.0}, "threshold_shift_V": -0.545, "largest_force_left_eV_per_angstrom": 0.116, "dopants": {"Ga": {"effective_coordination_number": 4.01, "oxygen_bond_angstrom": 1.86, "share_of_its_oxygens_on_Si": 0.47, "share_of_its_oxygens_on_Hf": 0.47}, "Tl": {"effective_coordination_number": 3.04, "oxygen_bond_angstrom": 2.63, "share_of_its_oxygens_on_Si": 0.83, "share_of_its_oxygens_on_Hf": 0.17}}, "Si_O_Si_bridges": 41, "oxygens_on_one_Si": 14, "O_O_bonds": 0}, "structure_from_the_learned_potentials": {"cell_angstrom": [10.5, 10.5, 29.0], "elements": "O Si O Si O O O Si O O Si Si O O Si Si O Si O Si O O O O O O Si O O Si Si O Si O O O O O O O O O Si O Si Si Si Si O O O O O O O O Si Si O O O O Si Si O O Si O O O O Si O O Hf O Hf O O O O O O O Hf Hf O Hf O O O O O O O O O O O Hf O Hf O O O Hf Hf O Hf O Hf O O O O Hf O O O O O Hf Hf Hf O Hf O Hf O O O O O Hf Hf O Hf Hf Hf O Hf O Hf O O O Tl O O O Ga Ga O Ga O Ga O O Tl Ga O Ga", "tags": "100110101110011100010110001110011100100000011001011110001000101100111110121121111111111222122111222222212111222122212121222111112221211222211122111111111111111111", "positions_angstrom": [[6.664, 1.776, 12.158], [8.084, 5.656, 6.673], [2.458, 1.23, 7.869], [8.076, 1.692, 16.682], [4.124, 6.265, 10.03], [4.621, 7.228, 5.578], [2.382, 3.033, 9.914], [8.967, 0.831, 7.257], [3.495, 7.249, 12.403], [6.805, 8.582, 10.983], [2.724, 3.179, 11.482], [7.81, 8.662, 6.874], [7.625, 8.585, 8.507], [9.494, 9.076, 10.735], [3.044, 6.243, 11.241], [6.856, 9.518, 9.676], [8.011, 5.58, 8.301], [2.859, 3.557, 5.84], [8.404, 7.239, 6.346], [0.463, 5.757, 16.483], [5.014, 1.647, 7.316], [9.911, 5.555, 17.781], [1.446, 2.549, 12.259], [6.356, 9.006, 6.242], [0.539, 3.223, 8.037], [4.599, 8.04, 8.041], [5.711, 2.793, 11.249], [8.427, 6.767, 10.799], [1.038, 7.935, 13.489], [5.016, 5.669, 5.992], [3.93, 6.607, 8.468], [7.681, 0.326, 10.249], [1.25, 7.4, 9.277], [6.921, 2.235, 17.889], [9.648, 1.973, 6.308], [4.716, 5.544, 7.57], [0.807, 0.505, 10.744], [10.43, 6.488, 9.025], [6.643, 5.344, 5.908], [5.637, 10.237, 8.831], [2.336, 6.854, 8.225], [2.965, 3.714, 7.451], [6.07, 1.26, 8.463], [3.061, 8.932, 14.378], [2.573, 7.474, 13.742], [10.417, 3.417, 6.519], [4.815, 8.59, 6.512], [0.42, 1.291, 12.123], [9.85, 0.458, 8.552], [8.482, 7.616, 13.112], [9.336, 1.716, 11.894], [3.776, 9.859, 17.084], [1.666, 6.919, 10.736], [3.967, 4.629, 5.245], [7.546, 1.38, 7.815], [0.984, 8.976, 9.117], [7.935, 0.878, 11.788], [3.644, 0.997, 6.727], [3.87, 9.921, 6.297], [9.304, 4.615, 6.288], [6.176, 4.277, 11.404], [1.226, 3.705, 5.536], [8.877, 6.41, 9.367], [8.325, 8.342, 11.703], [8.76, 9.914, 6.469], [3.258, 1.998, 5.48], [10.449, 10.04, 9.782], [8.072, 10.036, 12.736], [5.821, 2.266, 9.69], [10.182, 6.139, 15.155], [0.516, 0.444, 13.458], [2.073, 2.758, 8.404], [6.631, 10.118, 18.026], [3.264, 9.097, 21.933], [8.6, 3.872, 18.416], [6.847, 4.932, 18.078], [1.512, 7.983, 22.219], [1.45, 7.68, 20.165], [1.6, 2.396, 20.136], [3.265, 5.093, 18.074], [3.253, 7.896, 18.509], [4.955, 4.805, 16.377], [5.119, 2.45, 19.977], [7.539, 1.106, 15.309], [3.231, 1.149, 19.611], [3.118, 6.363, 19.718], [8.552, 10.392, 19.775], [10.262, 0.07, 23.322], [8.511, 4.167, 23.748], [5.01, 4.167, 23.755], [10.248, 8.28, 18.249], [8.514, 1.361, 23.697], [1.514, 9.421, 23.745], [4.769, 7.427, 16.458], [2.893, 6.172, 14.614], [1.357, 5.2, 19.69], [10.261, 9.097, 21.932], [8.51, 9.419, 23.747], [5.011, 6.61, 23.698], [3.263, 5.317, 23.324], [10.259, 1.32, 21.737], [3.264, 0.066, 23.324], [1.509, 6.611, 23.69], [8.425, 2.461, 20.017], [1.508, 1.363, 23.694], [10.168, 1.15, 19.549], [10.225, 6.644, 19.612], [10.364, 2.79, 18.4], [6.762, 0.068, 23.324], [3.264, 3.847, 21.933], [8.51, 2.732, 22.222], [1.494, 0.067, 19.046], [6.758, 3.848, 21.934], [3.264, 1.32, 21.742], [5.012, 9.418, 23.751], [1.654, 3.711, 18.358], [6.756, 6.571, 21.742], [8.462, 8.834, 15.836], [6.759, 9.099, 21.932], [3.327, 2.516, 18.114], [10.261, 6.569, 21.737], [8.51, 7.983, 22.221], [6.76, 5.316, 23.326], [1.638, 8.92, 17.724], [5.003, 5.212, 19.794], [8.414, 9.121, 18.032], [0.996, 9.703, 16.116], [5.071, 8.808, 18.351], [1.514, 4.169, 23.747], [3.263, 6.57, 21.74], [5.015, 1.361, 23.7], [9.079, 0.644, 17.491], [8.513, 6.608, 23.691], [5.0, 3.886, 18.284], [6.839, 6.329, 19.692], [10.263, 3.845, 21.932], [5.012, 7.98, 22.223], [1.513, 2.731, 22.22], [10.263, 5.317, 23.321], [5.85, 9.305, 14.445], [6.718, 0.999, 19.59], [1.278, 4.354, 16.47], [5.011, 2.73, 22.224], [6.76, 1.322, 21.74], [7.492, 6.012, 15.273], [1.605, 6.882, 16.892], [5.936, 5.998, 12.989], [8.612, 5.24, 19.932], [6.85, 7.54, 17.966], [8.692, 3.173, 16.451], [6.255, 6.186, 16.513], [8.767, 7.251, 14.878], [4.154, 2.497, 11.764], [4.469, 9.15, 15.512], [4.826, 10.406, 19.7], [7.495, 9.94, 14.6], [8.435, 7.763, 20.015], [2.795, 4.765, 11.811], [8.834, 3.968, 14.058], [1.163, 9.56, 14.354], [5.192, 7.717, 20.104], [3.398, 5.991, 16.337]]}, "structure_after_r2SCAN": {"cell_angstrom": [10.5, 10.5, 29.0], "elements": "O Si O Si O O O Si O O Si Si O O Si Si O Si O Si O O O O O O Si O O Si Si O Si O O O O O O O O O Si O Si Si Si Si O O O O O O O O Si Si O O O O Si Si O O Si O O O O Si O O Hf O Hf O O O O O O O Hf Hf O Hf O O O O O O O O O O O Hf O Hf O O O Hf Hf O Hf O Hf O O O O Hf O O O O O Hf Hf Hf O Hf O Hf O O O O O Hf Hf O Hf Hf Hf O Hf O Hf O O O Tl O O O Ga Ga O Ga O Ga O O Tl Ga O Ga", "tags": "100110101110011100010110001110011100100000011001011110001000101100111110121121111111111222122111222222212111222122212121222111112221211222211122111111111111111111", "positions_angstrom": [[6.694, 1.804, 12.143], [8.084, 5.656, 6.673], [2.458, 1.23, 7.869], [8.348, 1.776, 16.684], [4.13, 6.255, 10.021], [4.621, 7.228, 5.578], [2.39, 3.051, 9.91], [8.967, 0.831, 7.257], [3.577, 7.281, 12.364], [6.836, 8.606, 10.999], [2.746, 3.2, 11.477], [7.81, 8.662, 6.874], [7.625, 8.585, 8.507], [9.511, 9.098, 10.709], [3.064, 6.259, 11.243], [6.87, 9.53, 9.679], [8.011, 5.58, 8.301], [2.859, 3.557, 5.84], [8.404, 7.239, 6.346], [0.727, 5.848, 16.489], [5.014, 1.647, 7.316], [10.186, 5.641, 17.79], [1.475, 2.556, 12.255], [6.356, 9.006, 6.242], [0.539, 3.223, 8.037], [4.599, 8.04, 8.041], [5.733, 2.816, 11.237], [8.441, 6.785, 10.8], [1.206, 7.987, 13.547], [5.016, 5.669, 5.992], [3.93, 6.607, 8.468], [7.69, 0.344, 10.243], [1.254, 7.401, 9.282], [7.203, 2.294, 17.889], [9.648, 1.973, 6.308], [4.716, 5.544, 7.57], [0.831, 0.518, 10.732], [10.43, 6.488, 9.025], [6.643, 5.344, 5.908], [5.637, 10.237, 8.831], [2.336, 6.854, 8.225], [2.965, 3.714, 7.451], [6.07, 1.26, 8.463], [3.258, 9.012, 14.351], [2.75, 7.544, 13.754], [10.417, 3.417, 6.519], [4.815, 8.59, 6.512], [0.45, 1.296, 12.116], [9.85, 0.458, 8.552], [8.653, 7.677, 13.094], [9.373, 1.739, 11.876], [4.022, 9.937, 17.097], [1.683, 6.934, 10.743], [3.967, 4.629, 5.245], [7.546, 1.38, 7.815], [0.984, 8.976, 9.117], [7.965, 0.91, 11.77], [3.644, 0.997, 6.727], [3.87, 9.921, 6.297], [9.304, 4.615, 6.288], [6.192, 4.299, 11.388], [1.226, 3.705, 5.536], [8.88, 6.399, 9.375], [8.372, 8.379, 11.697], [8.76, 9.914, 6.469], [3.258, 1.998, 5.48], [10.468, 10.054, 9.773], [8.133, 10.073, 12.714], [5.824, 2.27, 9.685], [10.409, 6.206, 15.177], [0.559, 0.429, 13.441], [2.073, 2.758, 8.404], [6.918, 10.19, 18.061], [3.556, 9.179, 21.938], [8.897, 3.957, 18.428], [7.132, 5.0, 18.096], [1.804, 8.065, 22.224], [1.726, 7.768, 20.169], [1.902, 2.498, 20.138], [3.55, 5.179, 18.09], [3.531, 7.992, 18.55], [5.23, 4.889, 16.387], [5.41, 2.538, 19.985], [7.804, 1.189, 15.31], [3.516, 1.244, 19.618], [3.397, 6.445, 19.726], [8.851, 10.479, 19.774], [10.555, 0.152, 23.326], [8.803, 4.25, 23.752], [5.302, 4.249, 23.76], [10.524, 8.376, 18.265], [8.806, 1.444, 23.701], [1.807, 9.504, 23.75], [5.004, 7.51, 16.466], [3.14, 6.263, 14.626], [1.634, 5.287, 19.683], [10.554, 9.18, 21.937], [8.803, 9.502, 23.752], [5.304, 6.692, 23.703], [3.556, 5.399, 23.328], [10.551, 1.402, 21.742], [3.556, 0.149, 23.329], [1.801, 6.694, 23.695], [8.709, 2.546, 20.025], [1.8, 1.445, 23.699], [10.455, 1.23, 19.561], [10.506, 6.731, 19.616], [10.653, 2.87, 18.407], [7.055, 0.15, 23.329], [3.557, 3.93, 21.938], [8.803, 2.814, 22.226], [1.771, 0.162, 19.06], [7.05, 3.931, 21.939], [3.556, 1.403, 21.746], [5.305, 9.5, 23.756], [1.941, 3.796, 18.351], [7.049, 6.653, 21.747], [8.725, 8.906, 15.813], [7.052, 9.181, 21.936], [3.616, 2.603, 18.12], [10.554, 6.652, 21.742], [8.803, 8.065, 22.226], [7.053, 5.399, 23.33], [1.919, 9.012, 17.744], [5.286, 5.293, 19.803], [8.701, 9.204, 18.015], [1.264, 9.818, 16.145], [5.346, 8.895, 18.353], [1.807, 4.252, 23.752], [3.556, 6.653, 21.745], [5.308, 1.443, 23.705], [9.352, 0.73, 17.484], [8.806, 6.691, 23.696], [5.287, 3.97, 18.294], [7.127, 6.409, 19.697], [10.555, 3.928, 21.937], [5.304, 8.063, 22.228], [1.806, 2.814, 22.225], [10.555, 5.4, 23.326], [6.062, 9.41, 14.508], [7.005, 1.077, 19.605], [1.564, 4.459, 16.478], [5.303, 2.812, 22.229], [7.053, 1.405, 21.745], [7.708, 6.09, 15.243], [1.866, 6.976, 16.91], [6.058, 6.048, 12.935], [8.902, 5.325, 19.944], [7.123, 7.606, 17.948], [8.965, 3.258, 16.457], [6.511, 6.281, 16.52], [8.997, 7.311, 14.847], [4.176, 2.519, 11.752], [4.653, 9.206, 15.515], [5.099, 10.494, 19.701], [7.717, 10.011, 14.617], [8.71, 7.849, 20.014], [2.8, 4.785, 11.818], [8.978, 4.039, 14.08], [1.328, 9.627, 14.382], [5.495, 7.807, 20.101], [3.663, 6.055, 16.339]]}, "run_times": ["melt and quench of 2 cells with the learned potential PET-MAD, 64 runs (162 atoms): 3,101 to 7,456 s each on 4 vCPUs (AMD EPYC, Intel Xeon).", "r²SCAN relaxation, 126 runs (162 atoms): 112 to 1,014 s each on 16 vCPUs (AMD EPYC, Intel Xeon).", "HSE06 single point, 4 runs (162 atoms): 435 to 557 s each on 16 vCPUs (AMD EPYC)."]}